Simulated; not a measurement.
{"formula": "YMgAlSe4", "space_group": "Imma", "property": "point defect", "of": {"defect": "Mg on Y's site"}, "method": {"name": "r²SCAN+rVV10 supercell at one k-point, searched from several starting structures in PBEsol, corrected for its size, and set against HSE06's band edges", "program": "VASP 6.6.1, with our DFT code for the band edges and the permittivity, and pydefect 0.10.1 for the correction", "known_error": "This sort of defect wasn't checked systematically, but donors' levels deeper than 0.1 eV were 0.4 eV from measured ones on average, and anion vacancies' 0.6 eV, and localised holes were up to 0.8 eV too deep; formation energies were 0.5 eV off for Schottky and Frenkel pairs, nearly all in halides, and a like calculation of neutral oxygen vacancies was 0.8 eV off."}, "notes": ["Charges from +1 to −1 were calculated, in a supercell of 56 atoms whose images lie 11.1 Å apart. There, at one mean-value k-point, away from Γ, VASP relaxed eight defect structures with PBEsol, and then, with r²SCAN+rVV10, the best at each charge that the defect held. A relaxation stops, often at its first step in the second functional, once it is predicted to gain under 4 meV more in the first or 8 meV in the second, and that gain is counted. One that runs out of steps may have up to 50 meV left. The size correction (after Kumagai and Oba) uses a static permittivity of 11.8 to 13.5 by axis.", "Only the nearest neighbours are listed, so longer bonds may be left out."], "caution": "Some of these results are doubtful; see the notes after them.", "values": {"host_band_gap_eV": 1.4, "stable_charges": [0, -1], "further_charges_may_be_stable": true, "transition_levels": [{"charges": "0/-1", "above_valence_band_eV": 0.41, "below_conduction_band_eV": 0.99, "kind": "hole localised at the defect"}], "formation_energy_with_fermi_level_at_valence_band_top_eV": {"0": 0.81, "-1": 1.22}, "formation_energy_with_fermi_level_in_mid_gap_eV": 0.52, "growth_for_these_energies": {"favours_the_defect": "most", "chemical_potentials_from_elements_at_0_K_eV": {"Mg": -2.71, "Y": -5.13}, "in_equilibrium_with": ["the phases into which the crystal would decompose, in its place", "solid MgSe from the Materials Project", "solid Y₂Se₃ from the Materials Project", "solid Y₈Se₁₅ (structure by analogy)"]}, "opposite_growth": {"chemical_potentials_from_elements_at_0_K_eV": {"Mg": -1.24, "Y": -2.92}, "in_equilibrium_with": ["the phases into which the crystal would decompose, in its place", "elemental Al", "solid MgSe from the Materials Project", "solid Y₂Se₃ from the Materials Project", "solid MgAl₂Se₄ (structure by analogy)"], "adds_to_formation_energy_eV": 0.73}, "unpaired_electrons": {"0": 1, "-1": 0}, "capture_of_a_carrier": {"charge_before": 0, "captures": "electron", "zero_phonon_line_eV": 0.99, "relaxation_energy_eV": 0.67, "mean_phonon_energy_meV": 24, "huang_rhys_factor": 27.4, "classical_barrier_to_nonradiative_capture_eV": 0.04, "emission_peak_if_radiative_eV": null, "emission_width_at_300_K_eV": null}}, "structure": {"cell": {"a": 7.867, "b": 7.874, "c": 11.121}, "sites": [["Y", "4c", 0.25, 0.25, 0.25], ["Mg", "4a", 0, 0, 0], ["Al", "4e", 0, 0.25, 0.619], ["Se", "8h", 0, 0.0065, 0.7524], ["Se", "8i", 0.2408, 0.25, 0.9963]], "relaxed_in": "r²SCAN+rVV10", "starting_structure": "a calculated one from the Alexandria database"}, "ground_state": {"method": "r²SCAN+rVV10", "program": "our DFT code", "energy_above_hull_meV_per_atom": 58, "magnetic_order": "none"}, "notes_on_the_results": {"notes": ["Aligned by the mean electrostatic potential, HSE06's valence-band top lies 0.32 eV below r²SCAN+rVV10's, and its conduction-band bottom 0.05 eV above r²SCAN+rVV10's, whose gap is 1.03 eV with the supercell's settings. Unless it is said below, a deep level stays put while those edges move, so its depth changes by that edge's shift.", "At the level (0/−1) the hole is localised on a pair of Se that were 3.92 Å apart. Its energy is taken from the orbital that it empties, in the distorted cell with that orbital filled, since r²SCAN would spread it out, and moves with the valence-band top from r²SCAN to HSE06. It isn't known whether the defect can turn positive, since no starting structure put a second hole into the first one's distortion.", "At a charge of −1, it has 6 Se at 2.71 to 2.75 Å, where Y had 6 Se at 2.82 Å. At a charge of 0 the defect has the localised hole. It is shared by two Se, which close from 3.92 to 3.47 Å and hold 50% and 26% of its orbital.", "These energies put the crystal 58 meV per atom above its competing phases of other formulas, so it is taken as level with them, which narrows the chemical potentials' range or fixes them.", "At a charge of 0 the defect can capture an electron from the conduction-band bottom, which frees 0.99 eV. The atoms then move, by 4.4 amu^½ Å in mass-weighted distance, and give 0.67 eV to phonons, so the emission peaks at 0.32 eV. Of that relaxation, 0.13 eV is the correction for the cell's size, mostly for the ions' polarisation beyond it. The motion and its forces are only those within the cell. By the forces that set off that motion, the phonons' mean energy is 24 meV, and so the Huang–Rhys factor is 27. That makes the band 0.30 eV wide at half its height in the cold, and 0.45 eV at 300 K. The two states' parabolas cross 0.04 eV up, which is the classical barrier to capture without light. Any error in HSE06's gap passes into these energies. Stiff modes rule the phonons' mean energy, so the Huang–Rhys factor is a lower bound. By these energies so much of what the capture frees goes to phonons that it would hardly give light, so its peak and width are only for information. In our tests in GaN, this method's emission peaks were 0.15 to 0.9 eV too low.", "With the Fermi level less than 0.18 eV below the conduction-band bottom its energy is below zero, so it would form until it had pushed the Fermi level back. No growth is in equilibrium with so unstable a crystal. Its own atoms' chemical potentials are on average 0.06 eV higher than those that are used, and one element's may be many times that, which would shift the formation energies, but not the levels.", "The remaining notes are on the crystal's structure and ground state.", "At its size, the gap in r²SCAN+rVV10 is typically 20 to 40% too narrow, by our tests, and can be under half the real one."]}, "run_times": {"this_property": ["Our DFT code, r²SCAN single point, 2 runs (14 atoms): 8 s (3×3×3 k-mesh) and 18 s (5×5×5 k-mesh) on 4 vCPUs (AMD EPYC).", "Our DFT code, r²SCAN single point with band energies (14 atoms, 3×3×3 k-mesh, bands at 47 k-points): 10 s on 16 vCPUs (AMD EPYC).", "Our DFT code, r²SCAN single point with band energies, 2 runs (14 atoms): 11 s (3×3×3 k-mesh, bands at 5 k-points) and 13 s (4×4×4 k-mesh, bands at 4 k-points) on 4 vCPUs.", "Our DFT code, HSE06 single point (14 atoms, 48 k-points): 2.2 min on 16 vCPUs (Intel Xeon).", "Our DFT code, r²SCAN DFPT Γ-point phonons, permittivity and Born charges with their ground state (14 atoms, 72 k-points, further k-points of its own for the field's response): 60 s on 16 vCPUs (AMD EPYC).", "pydefect, finite-size charge corrections, 13 runs: 2 to 4 s each on 4 vCPUs (Intel Xeon), summing to 35 s.", "Its runs, timed or not, include those on the perfect crystal, and any on an element, but not those behind its hull of competing phases."]}}